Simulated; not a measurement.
{"formula": "InO", "space_group": "I4/mmm", "property": "orbital make-up of the electronic states", "method": {"name": "r²SCAN, with Löwdin's projections of the states", "program": "our DFT code", "known_error": "In our tests on 61 crystals, our DFT code and VASP agreed within 0.05 eV on a centre and 1 point on a share nine times in ten, but another choice of orbitals often changes a share by 10 to 60% of itself, and typically moves a centre by 0.1 eV, or by 0.3 for an early metal's d and 0.7 for a metal's p."}, "notes": ["Our DFT code projects the states on free atoms' orbitals, made orthogonal by Löwdin's method, and our own script averages over energy, so counts and shares are approximate.", "A shell's centre is the mean energy of the middle 80% of its filled states, over all its element's atoms, and its marks are the means around their 10% and 90% points. Its count includes its share of the bonds, so a formally empty shell has one too.", "What a shell has below the lowest energy that is counted, as in the 2s bands of N, O and F, is left out, so its count can be short.", "Energies are from the valence-band top, and states are counted down to −12 eV, or −17 for In 5s. A shell may have gaps between its marks, so its centre is a mean and needn't be a level. Weight in a distant band can pull a mark far out, and the centre too.", "The shares of the highest filled and the lowest empty state are means over any states that are degenerate with them. Those within 0.3 eV can differ, since a flatter band nearby can outweigh that state.", "The rest of the states lies in shells that aren't named, such as most elements' outer s, or in no orbital, as between the atoms.", "These states are calculated without spin–orbit coupling, which would split In 5p.", "The remaining notes are on the crystal's structure and ground state.", "The gap of an oxide of Zn, Cd, In or tetravalent Sn in r²SCAN is often half the real one."], "values": {"filled_shells": {"In 5s": {"electrons_per_atom": 0.8, "centre_eV": -4.81, "lower_mark_eV": -6.4, "upper_mark_eV": -1.1}, "In 5p": {"electrons_per_atom": 1.0, "centre_eV": -2.88, "lower_mark_eV": -5.2, "upper_mark_eV": -0.8}, "O 2p": {"electrons_per_atom": 4.9, "centre_eV": -3.24, "lower_mark_eV": -5.7, "upper_mark_eV": -1.4}}, "shares_within_0.3_eV_of_the_valence_band_top_percent": {"O 2p": 56, "In 5p": 28, "In 5s": 11, "the rest": 5}, "shares_within_0.3_eV_of_the_conduction_band_bottom_percent": {"In 5s": 58, "In 5p": 12, "O 2p": 6, "the rest": 23}, "shares_of_the_highest_filled_state_percent": {"O 2p": 62, "In 5p": 25, "In 5s": 8, "the rest": 5}, "shares_of_the_lowest_empty_state_percent": {"In 5s": 63, "In 5p": 11, "the rest": 26}}, "structure": {"cell": {"a": 3.914, "c": 9.507}, "sites": [["In", "4e", 0, 0, 0.1458], ["O", "4d", 0, 0.5, 0.25]], "relaxed_in": "r²SCAN", "starting_structure": "a calculated one from the Alexandria database"}, "ground_state": {"method": "r²SCAN", "program": "our DFT code", "energy_above_hull_meV_per_atom": 0, "magnetic_order": "none"}, "run_times": {"this_property": ["Our DFT code, r²SCAN single point with density of states (4 atoms, 7×7×7 k-mesh, 15×15×15 k-mesh for the density of states): 13 s on 4 vCPUs (Intel Xeon)."]}}